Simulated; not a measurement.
{"formula": "Ca4Sb2S", "space_group": "I-42d", "property": "Raman spectrum", "method": {"name": "harmonic modes at Γ, from force constants by displacements in r²SCAN+rVV10, and Born charges and Raman tensors by perturbation theory in r²SCAN, with Placzek's formula for a powder's areas at 532 nm and 300 K, off resonance", "program": "The DFT code, with our own scripts for the modes, their symmetries and their areas", "known_error": "In our tests on 40 insulators, half of 110 measured Raman lines were met within 1.4%, and nine in ten within 7%; the line of largest area was the one that is measured strongest in 8 of 10 crystals (whose spectra we took from memory), and no efficiency was set against a measured one."}, "notes": ["Strongest means of largest area. Widths aren't calculated, and a narrow line may stand taller.", "Only a few kinds of bond are examined in naming a mode's motion, so it may also stretch others.", "Stability away from Γ wasn't calculated.", "The values leave out spin–orbit coupling.", "The remaining notes are on the crystal's structure and ground state.", "The gap in r²SCAN+rVV10 is typically 20 to 30% too narrow, by our tests.", "With spin–orbit coupling a gap in r²SCAN+rVV10 is usually too narrow, so it needn't be nearer the real one than the gap without."], "caution": "Some of these results are doubtful; see the notes after them.", "structure": {"cell": {"a": 9.103, "c": 9.419}, "sites": [["Ca", "16e", 0.071, 0.1903, 0.3041], ["Sb", "8d", 0.3724, 0.25, 0.125], ["S", "4a", 0, 0, 0]], "relaxed_in": "r²SCAN+rVV10", "starting_structure": "a calculated one from the Materials Project"}, "values": {"lines_allowed_by_symmetry": 24, "strongest_line_cm-1": 210, "strongest_line_percent_of_area": 35, "strongest_line_efficiency_1e-9_per_cm_per_sr": 2100, "total_efficiency_1e-9_per_cm_per_sr": 6000, "lines": [{"frequency_cm-1": 50, "symmetry": "B2", "area_percent_of_strongest": null, "kinetic_energy_and_motion": "S 56%, Sb 23%, Ca 21%; stretches Ca–S"}, {"frequency_cm-1": 50, "symmetry": "B1", "area_percent_of_strongest": 59, "kinetic_energy_and_motion": "S 61%, Sb 22%, Ca 17%; stretches Ca–S"}, {"frequency_cm-1": 70, "symmetry": "E", "area_percent_of_strongest": 1, "kinetic_energy_and_motion": "Ca 59%, Sb 33%"}, {"frequency_cm-1": 88, "symmetry": "E", "area_percent_of_strongest": 5, "kinetic_energy_and_motion": "Ca 63%, Sb 30%"}, {"frequency_cm-1": 94, "symmetry": "A1", "area_percent_of_strongest": 82, "kinetic_energy_and_motion": "Sb 97%"}, {"frequency_cm-1": 98, "symmetry": "B2", "area_percent_of_strongest": 3, "kinetic_energy_and_motion": "Ca 63%, Sb 31%"}, {"frequency_cm-1": 105, "symmetry": "E", "area_percent_of_strongest": 3, "kinetic_energy_and_motion": "Sb 80%, Ca 19%"}, {"frequency_cm-1": 109, "symmetry": "B1", "area_percent_of_strongest": 3, "kinetic_energy_and_motion": "Sb 74%, S 22%"}, {"frequency_cm-1": 122, "symmetry": "E", "area_percent_of_strongest": 1, "kinetic_energy_and_motion": "Ca 79%, Sb 18%"}, {"frequency_cm-1": 127, "symmetry": "A1", "area_percent_of_strongest": 11, "kinetic_energy_and_motion": "Ca 97%"}, {"frequency_cm-1": 135, "symmetry": "B2", "area_percent_of_strongest": 1, "kinetic_energy_and_motion": "Ca 50%, Sb 32%, S 18%; stretches Ca–S and Ca–Sb"}, {"frequency_cm-1": 155, "symmetry": "E", "area_percent_of_strongest": 1, "kinetic_energy_and_motion": "Ca 54%, Sb 45%; stretches Ca–Sb"}, {"frequency_cm-1": 157, "symmetry": "B1", "area_percent_of_strongest": "<1", "kinetic_energy_and_motion": "Ca 96%"}, {"frequency_cm-1": 163, "symmetry": "B2", "area_percent_of_strongest": "<1", "kinetic_energy_and_motion": "Ca 52%, Sb 36%; stretches Ca–Sb"}, {"frequency_cm-1": 170, "symmetry": "E", "area_percent_of_strongest": "<1", "kinetic_energy_and_motion": "Ca 85%; stretches Ca–Sb"}, {"frequency_cm-1": 182, "symmetry": "E", "area_percent_of_strongest": "<1", "kinetic_energy_and_motion": "S 79%; stretches Ca–S"}, {"frequency_cm-1": 188, "symmetry": "E", "area_percent_of_strongest": 1, "kinetic_energy_and_motion": "S 76%, Ca 19%; stretches Ca–S"}, {"frequency_cm-1": 197, "symmetry": "B1", "area_percent_of_strongest": "<1", "kinetic_energy_and_motion": "Ca 86%; stretches Ca–Sb"}, {"frequency_cm-1": 198, "symmetry": "B2", "area_percent_of_strongest": 2, "kinetic_energy_and_motion": "Ca 77%, Sb 23%; stretches Ca–Sb"}, {"frequency_cm-1": 200, "symmetry": "E", "area_percent_of_strongest": 3, "kinetic_energy_and_motion": "Ca 82%; stretches Ca–Sb"}, {"frequency_cm-1": 202, "symmetry": "A1", "area_percent_of_strongest": 6, "kinetic_energy_and_motion": "Ca 100%; stretches Ca–Sb"}, {"frequency_cm-1": 210, "symmetry": "A1", "area_percent_of_strongest": 100, "kinetic_energy_and_motion": "Ca 100%; stretches Ca–Sb"}, {"frequency_cm-1": 230, "symmetry": "E", "area_percent_of_strongest": "<1", "kinetic_energy_and_motion": "Ca 91%; stretches Ca–Sb"}, {"frequency_cm-1": 242, "symmetry": "B1", "area_percent_of_strongest": 1, "kinetic_energy_and_motion": "Ca 96%; stretches Ca–Sb"}], "optical_modes_by_where_symmetry_allows_them": {"Raman": "4A1 + 5B1", "Raman and infrared": "5B2 + 10E", "neither Raman nor infrared": "5A2"}, "mean_electronic_permittivity": 8.08}, "ground_state": {"method": "r²SCAN+rVV10", "program": "dft", "energy_above_hull_meV_per_atom": 68, "magnetic_order": "none"}, "notes_on_the_results": {"notes": ["Its lines under 50 cm⁻¹ aren't counted among the strongest, in the shares or in the efficiencies. They lie close to the laser's own line, and their areas go nearly as the inverse square of an unsure frequency. As calculated, and in percent of the strongest line above 50 cm⁻¹, the area is 4 at 50 cm⁻¹.", "The line at 94 cm⁻¹ is 82% as strong as the strongest, so a small error could make them change places.", "In the vibration at 210 cm⁻¹, with the largest move of an atom taken as 0.1 Å, the first-order changes of length include +0.04 to +0.07 Å for Ca–S (2.94 to 3.41 Å long, and changing most at 2.94) and −0.07 to +0.05 Å for Ca–Sb (3.05 to 3.39 Å long, and changing most at 3.11).", "With a least direct gap of only 1.47 eV in r²SCAN+rVV10, the Raman strengths are rough, and in our test a gap of 1.2 eV gave ZnO the wrong strongest line. They grow fast as a gap narrows, so any error in the gap shows in them, and a laser of 2.33 eV that is near the real gap, or above it, gives other strengths, by resonance.", "Polar modes are given at their transverse frequencies, with only the Raman area that is scattered within about 15 cm⁻¹ of those. Their longitudinal and oblique waves scatter at other frequencies, up to 257 cm⁻¹, and are left out of the lines, the total and the shares."]}, "run_times": {"this_property": ["r²SCAN+rVV10 finite-difference Γ-point phonons with their ground state, 2 runs (14 atoms): 99 s (4×4×4 k-mesh) and 6.3 min (256 k-points) on 16 vCPUs.", "r²SCAN DFPT permittivity and Born charges with their ground state (14 atoms, 4×4×4 k-mesh, further k-points of its own for the field's response): 34 s on 16 vCPUs (AMD EPYC).", "r²SCAN DFPT Raman tensors and χ⁽²⁾ with their ground state (14 atoms, 3×3×3 k-mesh, 5×5×5 k-mesh for the density and further k-points of its own for the field's response): 5.8 min on 16 vCPUs (Intel Xeon).", "Together these used 3.8 vCPU-hours."]}}